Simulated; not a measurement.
{"formula": "NiPd4Zn3", "space_group": "P4/mmm", "property": "relaxed structure and formation energy", "method": {"name": "r²SCAN", "program": "dft", "known_error": "On magnetic metals in our tests, it missed measured formation enthalpies by 0.08 eV per atom and volumes by 2% on average. Its competing phases and elements may have used any of our builds. Put on one zero, their energies agreed within 0.13 meV per atom in nine of ten, but about one magnetic run in fifty ended in another state."}, "notes": ["A learned potential took the relaxation's first steps, and DFT finished it. No distortion of lower symmetry was looked for, except any that an order of spins or orbitals brings, so the crystal may be unstable against one.", "The hull is built from a list of measured and predicted phases of these elements, in the same method. Most of those were relaxed by a learned potential and then loosely by DFT, which in a few left the potential's cell as it was.", "In our tests the cohesive energies of 22 transition metals missed by 0.4 eV per atom on average, and a compound carries its elements' errors in proportion.", "The states at the Fermi level are averaged over about 0.1 eV.", "A label such as Zn1 counts that element's sites, in the structure's order.", "The formation energy is relative to ferromagnetic fcc Ni, fcc Pd (ferromagnetic in r²SCAN, unlike the real metal; the moments lower that metal by about 10 meV per Pd atom) and hcp Zn.", "Our list of phases has no other structure of this formula, so none was compared.", "r²SCAN can give a metal moments that are too large, or that the real one lacks, and can choose the wrong order."], "caution": "Some of these results are doubtful; see the notes after them.", "values": {"formation_energy_eV_per_atom": -0.442, "energy_above_hull_meV_per_atom": 37, "cohesive_energy_eV_per_atom": 3.63, "band_gap_eV": 0.0, "states_at_fermi_level_per_eV_per_atom": 0.49, "unenhanced_sommerfeld_coefficient_mJ_per_K2_per_mol_of_atoms": 1.15, "density_g_per_cm3": 10.37, "volume_Å3_per_atom": 13.62, "magnetic_order": "ferromagnetic", "kind_of_order_is_decided_in_this_method": true, "net_moment_μB_per_formula_unit": 0.68, "dimensions_of_bonding": 3, "is_polar": false, "nearest_neighbours_Å": {"Ni–Pd": 2.6, "Pd–Zn": 2.6}, "neighbours": {"Ni": "8 Pd at 2.60 Å and 6 Zn (2 at 2.93 and 4 at 3.05 Å)", "Pd": "2 Ni at 2.60 Å, 6 Zn (2 at 2.60 and 4 at 2.61 Å) and 6 Pd (1 at 2.90, 1 at 2.95 and 4 at 3.05 Å)", "Zn1": "8 Pd at 2.61 Å, 2 Ni at 2.93 Å and 4 Zn at 3.05 Å", "Zn2": "8 Pd at 2.60 Å, 2 Zn at 2.93 Å and 4 Ni at 3.05 Å", "Zn3": "8 Pd at 2.61 Å and 6 Zn (2 at 2.93 and 4 at 3.05 Å)"}, "lowest_mixture_of_other_formulas": [{"formula": "Pd5Zn3", "space_group": "Pbam", "share_of_atoms": 0.5, "formation_energy_eV_per_atom": -0.512, "structure_is_by_analogy": true}, {"formula": "PdZn", "space_group": "P4/mmm", "share_of_atoms": 0.375, "formation_energy_eV_per_atom": -0.596, "structure_is_from": "the Materials Project"}, {"formula": "Ni", "share_of_atoms": 0.125}], "energy_above_that_mixture_meV_per_atom": 37}, "structure": {"cell": {"a": 4.313, "c": 5.856}, "sites": [["Ni", "1a", 0, 0, 0], ["Pd", "4i", 0, 0.5, 0.248], ["Zn", "1b", 0, 0, 0.5], ["Zn", "1c", 0.5, 0.5, 0], ["Zn", "1d", 0.5, 0.5, 0.5]], "relaxed_in": "r²SCAN", "before_relaxation": {"source": "a calculated one from the Alexandria database", "space_group": "P4/mmm", "cell": {"a": 4.367, "c": 5.94}, "sites": [["Ni", "1a", 0, 0, 0], ["Pd", "4i", 0, 0.5, 0.2478], ["Zn", "1b", 0, 0, 0.5], ["Zn", "1c", 0.5, 0.5, 0], ["Zn", "1d", 0.5, 0.5, 0.5]]}}, "notes_on_the_results": {"notes": ["In a separate calculation of its elastic constants at 0 K, a strain lowered the structure's energy, so it came out mechanically unstable. These values are for it undistorted."]}, "run_times": {"relaxation_and_ground_state": ["The learned potential PET-OMat, first guess at the structure, which DFT may not use (8 atoms): 10 s on 4 vCPUs (AMD EPYC).", "r²SCAN single point, 10 runs: from 9 s (8 atoms, 96 k-points, spin-polarised) to 27 s (8 atoms, 768 k-points, spin-polarised) on 4 vCPUs (AMD EPYC), summing to 2.8 min.", "r²SCAN single point, 5 runs (spin-polarised): from 13 s (16 atoms, 150 k-points, light settings) to 3.9 min (32 atoms, 192 k-points) on 16 vCPUs (AMD EPYC), summing to 5.6 min.", "r²SCAN relaxation, 4 runs (spin-polarised): from 16 s (8 atoms, 360 k-points, 6 steps) to 8.8 min (32 atoms, 192 k-points, 9 steps) on 16 vCPUs (AMD EPYC), summing to 10 min.", "r²SCAN single point with band energies (8 atoms, 768 k-points, bands at 207 k-points, spin-polarised): 15 s on 16 vCPUs (AMD EPYC).", "Together these used 4.5 vCPU-hours."]}}